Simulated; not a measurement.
{"formula": "Ca(AsF3)(AsF6)2", "space_group": "P2_12_12_1", "property": "spin–orbit splittings at the band edges", "method": {"name": "r²SCAN with spin–orbit coupling", "program": "dft", "known_error": "In our tests on 11 semiconductors with no atom heavier than tellurium, r²SCAN's split-off energies were typically 5% under the measured ones (in Carrier and Wei, arXiv:cond-mat/0403409), while its gaps are usually too narrow, and its spin splittings have had only one test against measurement (Sakano et al., arXiv:1205.3005)."}, "notes": ["The bands, and so the gap, were made self-consistent with spin–orbit coupling, with no atom moved.", "Coordinates of k are in the reciprocal axes of the conventional cell.", "The remaining notes are on the crystal's structure and ground state.", "The gap of a halide in r²SCAN is typically 25 to 35% too narrow, by our tests."], "caution": "The crystal's structure or ground state is in some doubt; see the notes after the results.", "structure": {"cell": {"a": 9.866, "b": 10.415, "c": 11.074}, "sites": [["Ca", "4a", 0.0014, 0.1338, 0.369], ["As", "4a", 0.0347, 0.2595, 0.0185], ["As", "4a", 0.2462, 0.5587, 0.8482], ["As", "4a", 0.2431, 0.0631, 0.6499], ["F", "4a", 0.0217, 0.708, 0.3377], ["F", "4a", 0.0175, 0.9172, 0.4469], ["F", "4a", 0.1394, 0.144, 0.5445], ["F", "4a", 0.1644, 0.4127, 0.8573], ["F", "4a", 0.1527, 0.6197, 0.9714], ["F", "4a", 0.1272, 0.6162, 0.751], ["F", "4a", 0.1241, 0.947, 0.6731], ["F", "4a", 0.1465, 0.0146, 0.2519], ["F", "4a", 0.1812, 0.1558, 0.7644], ["F", "4a", 0.1296, 0.8193, 0.1268], ["F", "4a", 0.1674, 0.2928, 0.3374], ["F", "4a", 0.1566, 0.5003, 0.2263], ["F", "4a", 0.1312, 0.4911, 0.4475], ["F", "4a", 0.1847, 0.0215, 0.0323], ["F", "4a", 0.1975, 0.2827, 0.0679]], "relaxed_in": "r²SCAN", "starting_structure": "a calculated one from the Materials Project"}, "values": {"r²SCAN_gap_without_the_coupling_eV": 6.13, "r²SCAN_gap_with_the_coupling_eV": 6.12, "valence_top_at": "near k = (0, 0.25, 0)", "conduction_bottom_at": "near k = (0, 0.25, 0)", "valence_spin_splitting_meV": 2, "conduction_spin_splitting_meV": 3}, "ground_state": {"method": "r²SCAN", "program": "dft", "energy_above_hull_meV_per_atom": 0, "magnetic_order": "none"}, "notes_on_the_results": {"notes": ["Without the coupling, neither edge is a threefold level that lies clear of the other bands, so no split-off energy is given.", "Spins at the valence edge: the band's two branches lie 2.3 meV apart. The edge lies 0.151 Å⁻¹ from Γ, where time reversal makes them meet, and 5.8 meV higher than the band there. That is more than the splitting, so the edge has been moved by something else, and no linear coefficient describes it.", "Spins at the conduction edge: the band's two branches lie 3.4 meV apart. The edge lies 0.151 Å⁻¹ from Γ, where time reversal makes them meet, and 8.2 meV lower than the band there. That is more than the splitting, so the edge has been moved by something else, and no linear coefficient describes it.", "The remaining notes are on the crystal's structure and ground state.", "The crystal's relaxation moved far from the starting structure."]}, "run_times": {"this_property": ["r²SCAN+SOC single point with band energies (76 atoms, 8 k-points, with a search for the band edges over many further k-points): 20 min on 16 vCPUs (AMD EPYC)."]}}